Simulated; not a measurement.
{"formula": "MgNi6Sb", "space_group": "Pmm2", "property": "electric field gradients and quadrupole couplings", "method": {"name": "r²SCAN", "program": "our DFT code", "known_error": "In our tests on 74 crystals, none a known magnet or with a U, 83 quadrupole couplings lay typically 10% from the measured ones, but small ones can be far off, and in four salts with nearly degenerate d orbitals Fe's Mössbauer splittings were mostly 1.6 to 3 times too large."}, "notes": ["The gradients are for atoms at rest. Vzz is the tensor's principal value of largest size. A coupling is the size of eQVzz/h, for the isotope's tabulated quadrupole moment Q (Stone, IAEA, INDC(NDS)-0833, 2021). A site's number counts its element's sites in the structure's order.", "Spin–orbit coupling is left out, which can move the gradients at and beside Sb. In our tests it moved some heavy elements' by next to nothing, and Bi's in Bi₂Se₃ by over half.", "The gradient at Ni1, Ni2, Ni3 and Ni4 is less sure than the known error says. In our repeats of gradients over 0.3 × 10²¹ V/m² that passed our other checks, our DFT code's and VASP's sizes differed by over a quarter at 17 of 48 sites of Ni and 12 of 44 of Ir, against 4% of all others.", "The gradients are those of the magnetic state, whose order, uneven filling of the orbitals or slight distortion can give a site a gradient or an asymmetry that the structure's symmetry forbids. Where it makes a site's atoms differ, the largest is given. An NQR line leaves out the hyperfine field of that order, which would split it."], "caution": "Some of these results are doubtful; see the notes after them.", "values": {"sites": {"Mg": {"Vzz_1e21_V_per_m2": -0.28, "asymmetry": 0.14, "isotope": "25Mg", "quadrupole_coupling_size_MHz": 1.37, "highest_NQR_line_MHz": 0.408}, "Ni1": {"Vzz_1e21_V_per_m2": 1.52, "asymmetry": 0.15, "isotope": "61Ni", "quadrupole_coupling_size_MHz": 5.96, "highest_NQR_line_MHz": 2.99}, "Ni2": {"Vzz_1e21_V_per_m2": 3.33, "asymmetry": 0.6, "isotope": "61Ni", "quadrupole_coupling_size_MHz": 13.1, "highest_NQR_line_MHz": 6.91}, "Ni3": {"Vzz_1e21_V_per_m2": 1.62, "asymmetry": 0.6, "isotope": "61Ni", "quadrupole_coupling_size_MHz": 6.34, "highest_NQR_line_MHz": 3.35}, "Ni4": {"Vzz_1e21_V_per_m2": 2.03, "asymmetry": 0.23, "isotope": "61Ni", "quadrupole_coupling_size_MHz": 7.95, "highest_NQR_line_MHz": 4.01}, "Sb": {"Vzz_1e21_V_per_m2": -2.23, "asymmetry": 0.94, "Vzz_axis": "along c", "isotope": "121Sb", "quadrupole_coupling_size_MHz": 29.3, "highest_NQR_line_MHz": 7.83}}}, "structure": {"cell": {"a": 4.154, "b": 5.199, "c": 4.51}, "sites": [["Mg", "1a", 0, 0, 0], ["Ni", "1b", 0, 0.5, 0.0301], ["Ni", "1c", 0.5, 0, 0.6349], ["Ni", "2g", 0, 0.2445, 0.4972], ["Ni", "2h", 0.5, 0.2544, 0.1738], ["Sb", "1d", 0.5, 0.5, 0.6771]], "relaxed_in": "r²SCAN", "starting_structure": "a calculated one, made by putting other elements into a structure from the Materials Project or the Crystallography Open Database and relaxing it with the learned potential PET-OMat"}, "ground_state": {"method": "r²SCAN", "program": "our DFT code", "energy_above_hull_meV_per_atom": 96, "magnetic_order": "antiferromagnetic", "kind_of_order_is_decided_in_this_method": false}, "notes_on_the_results": {"notes": ["By Löwdin's projections, Sb's p orbital along the axis of Vzz holds 1.26 electrons, and the two across it 1.24 each on average. These counts move charge from anions to cations, so they compare only between sites with like neighbours, and to about 0.03 electron. In our tests an imbalance of under 0.2 electron followed the gradient poorly.", "At Mg, Ni1, Ni2, Ni3 and Ni4, a coarser mesh of k-points may change the gradient by up to a quarter, or by 0.04 × 10²¹ V/m² where it is small.", "Where the asymmetry is near 1, Vzz's sign and axis say little.", "The remaining notes are on the crystal's structure and ground state.", "The magnetic order is undecided, since the lowest states are too close to rank with confidence. Only some starts reach its moments, and DFT often gives such a metal moments that the real one lacks, so this one's may not be real."]}, "run_times": {"this_property": ["Our DFT code, r²SCAN single point with electric field gradients, 2 runs (16 atoms, spin-polarised): 89 s (448 k-points) and 2.5 min (936 k-points) on 16 vCPUs (AMD EPYC).", "Our DFT code, r²SCAN single point (16 atoms, 448 k-points, spin-polarised): 1.8 min on 16 vCPUs (AMD EPYC).", "Together these used 93 vCPU-minutes."]}}